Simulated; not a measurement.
{"formula": "BiTeI", "space_group": "P2_1/m", "property": "point defect", "of": {"defect": "I vacancy"}, "method": {"name": "DD-RSH-CAM supercell at one k-point, with the atoms held where r²SCAN+rVV10 left them after a search in PBEsol, and corrected for its size", "program": "VASP 6.6.1, with our DFT code for the band gap and the permittivities, and pydefect 0.10.1 for the correction", "known_error": "Seven anion vacancies' levels were 0.2 eV from measured ones on average."}, "notes": ["Charges from +1 to −1 were calculated, in a supercell of 48 atoms whose images lie 13.5 Å apart. There, at one mean-value k-point, away from Γ, VASP relaxed seven defect structures with PBEsol, and then, with r²SCAN+rVV10, the best at each charge that the defect held. A relaxation stops, often at its first step in the second functional, once it is predicted to gain under 4 meV more in the first or 8 meV in the second, and that gain is counted. One that runs out of steps may have up to 50 meV left. The size correction (after Kumagai and Oba) uses a static permittivity of 8 to 36 by axis.", "The remaining notes are on the crystal's structure and ground state.", "Without spin–orbit coupling, the gap in r²SCAN+rVV10 of a compound of Pb, Bi or Po can be far wider than the real one, as it is in PbTe and Bi₂Te₃.", "With spin–orbit coupling a gap in r²SCAN+rVV10 is usually too narrow, so it needn't be nearer the real one than the gap without."], "caution": "Some of these results are doubtful; see the notes after them.", "structure": {"cell": {"a": 6.97, "b": 4.36, "c": 7.677, "beta": 90.81}, "sites": [["Bi", "2e", 0.0129, 0.25, 0.2288], ["Te", "2e", 0.7359, 0.25, 0.9208], ["I", "2e", 0.273, 0.25, 0.5887]], "relaxed_in": "r²SCAN+rVV10", "starting_structure": "a calculated one from the Alexandria database"}, "values": {"host_band_gap_eV": 1.81, "stable_charges": null, "transition_levels": [{"charges": "+1/-1", "above_valence_band_eV": null, "below_conduction_band_eV": null}]}, "ground_state": {"method": "r²SCAN+rVV10", "program": "our DFT code", "energy_above_hull_meV_per_atom": 10, "magnetic_order": "none"}, "notes_on_the_results": {"notes": ["VASP then ran DD-RSH-CAM on two of the defect's structures and on the perfect cell, with the atoms held. Those are the states that were stable in r²SCAN or might become so, and the hybrid hasn't tested any other charge. The valence-band top is the perfect cell's highest level, moved by r²SCAN's step from its k-point to the true top, and the gap of 1.8 eV is DD-RSH-CAM's by our DFT code. These values leave out spin–orbit coupling, which narrows the ground state's gap by 1.02 eV. DD-RSH-CAM's share of exact exchange falls from 100% at short range to 10% at long range, which is the inverse of the crystal's electronic permittivity, and is half way between at 0.4 Å.", "As the Fermi level rises through the gap, the defect's charge seems to go from +1 to −1. (+1/−1) isn't settled: at a charge of 0, the search for a trapped electron found only one that has at most a quarter of its orbital on any one atom, and whose depth this method can't give. Such a carrier can still be a small polaron that one atom shares with its neighbours. By r²SCAN or r²SCAN+rVV10, with the self-interaction taken out, most that we examined had over two thirds of their orbital on seven atoms. Whatever that state's energy, the charges +1 and −1 cross 1.25 eV above the valence-band top and 0.56 eV below the conduction-band bottom, so the donor level is at least that deep. The charge of −1 may not be stable at all, since the state at a charge of 0 may lie lower.", "Counting from the valence-band top, the study from r²SCAN+rVV10's energies, in HSE06's gap of 1.7 eV, has (+1/−1) unsettled at 1.14 eV. Not all of that study's levels are settled.", "At a charge of +1, its 3 nearest Bi (at first 3.28 Å away) move about 0.1 Å outwards. At a charge of −1, its 3 nearest Bi (at first 3.28 Å away) move by up to 0.4 Å inwards.", "The study in r²SCAN has these doubts, which the hybrid hasn't tested. With the Fermi level at the conduction-band bottom, Te on I's site and a distant vacancy of Te together cost 0.9 eV less, so there this vacancy may turn into such a pair.", "The remaining notes are on the crystal's structure and ground state.", "The crystal lies 10 meV per atom above another structure of this formula, one from the Materials Project in space group P3m1."]}, "run_times": {"this_property": ["Our DFT code, r²SCAN DFPT permittivity and Born charges with their ground state (6 atoms, 72 k-points, 270-point k-mesh for the density and further k-points of its own for the field's response): 38 s on 16 vCPUs (AMD EPYC).", "Our DFT code, RPA@r²SCAN dielectric matrix at one q-point with its ground state (6 atoms, 2 k-points, 973 empty bands, 150 eV screening cutoff): 10 s on 16 vCPUs (AMD EPYC).", "Our DFT code, DD-RSH-CAM single point (6 atoms, 72 k-points): 2.4 min on 16 vCPUs (Intel Xeon).", "Our DFT code, DD-RSH-CAM's screened stand-in single point with band energies (6 atoms, 72 k-points, bands at 6 k-points): 2.8 min on 16 vCPUs (Intel Xeon).", "Our DFT code, r²SCAN single point, 2 runs (6 atoms): 10 s (48 k-points) and 14 s (168 k-points) on 4 vCPUs (Intel Xeon).", "Our DFT code, r²SCAN single point with band energies, 4 runs (6 atoms): from 11 s (105 k-points, bands at 4 k-points) to 26 s (48 k-points, bands at 95 k-points) on 4 vCPUs (Intel Xeon), summing to 65 s.", "Our DFT code, HSE06 single point with band energies (6 atoms, 48 k-points, bands at 5 k-points): 60 s on 16 vCPUs (AMD EPYC).", "Our DFT code, r²SCAN DFPT Γ-point phonons, permittivity and Born charges with their ground state (6 atoms, 72 k-points, 270-point k-mesh for the density and further k-points of its own for the field's response): 55 s on 16 vCPUs (AMD EPYC).", "pydefect, finite-size charge corrections, 11 runs: 2 to 4 s each on 4 vCPUs, summing to 26 s.", "Its runs, timed or not, include those on the perfect crystal, and the semilocal search for the defect's structures."]}}